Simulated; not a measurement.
{"formula": "Hf6CoSb2", "space_group": "P-62m", "property": "orbital make-up of the electronic states", "method": {"name": "r²SCAN, with Löwdin's projections of the states", "program": "our DFT code", "known_error": "In our tests on 61 crystals, our DFT code and VASP agreed within 0.05 eV on a centre and 1 point on a share nine times in ten, but another choice of orbitals often changes a share by 10 to 60% of itself, and typically moves a centre by 0.1 eV, or by 0.3 for an early metal's d and 0.7 for a metal's p."}, "notes": ["Our DFT code projects the states on free atoms' orbitals, made orthogonal by Löwdin's method, and our own script averages over energy, so counts and shares are approximate.", "A shell's centre is the mean energy of the middle 80% of its filled states, over all its element's atoms, and its marks are the means around their 10% and 90% points. Its count includes its share of the bonds, so a formally empty shell has one too.", "Energies are from the Fermi level, and states are counted down to −12 eV, or −17 for Hf 5d, Sb 5s and Sb 5p. A shell may have gaps between its marks, so its centre is a mean and needn't be a level. Weight in a distant band can pull a mark far out, and the centre too.", "Densities of states are of both spins, and are converged to about 5%, except beside narrow peaks and in dips. Those at the Fermi level are averaged over about 0.1 eV, so beside a steep edge they take in its tail.", "The rest of the states lies in shells that aren't named, such as most elements' outer s, or in no orbital, as between the atoms. Most metals' empty p shells aren't projected on, so their neighbours' counts and shares take in part of that weight.", "These states are calculated without spin–orbit coupling, which would split Hf 5d and Sb 5p."], "structure": {"cell": {"a": 7.704, "c": 3.572}, "sites": [["Hf", "3f", 0.3977, 0, 0], ["Hf", "3g", 0.7613, 0, 0.5], ["Co", "1a", 0, 0, 0], ["Sb", "2d", "1/3", "2/3", 0.5]], "relaxed_in": "r²SCAN", "starting_structure": "a calculated one from the Materials Project"}, "values": {"filled_shells": {"Hf 5d": {"electrons_per_atom": 3.1, "centre_eV": -1.96, "lower_mark_eV": -5.2, "upper_mark_eV": -0.4}, "Co 3d": {"electrons_per_atom": 7.8, "centre_eV": -2.01, "lower_mark_eV": -2.8, "upper_mark_eV": -0.6}, "Sb 5s": {"electrons_per_atom": 1.4, "centre_eV": -10.58, "lower_mark_eV": -11.5, "upper_mark_eV": -7.3}, "Sb 5p": {"electrons_per_atom": 3.6, "centre_eV": -3.94, "lower_mark_eV": -5.9, "upper_mark_eV": -1.6}}, "states_at_the_fermi_level_per_eV_per_atom": 0.54, "mean_states_per_eV_per_atom_in_ranges_from_the_fermi_level": {"−1.5 to 0 eV": 0.91, "−0.3 to 0 eV": 0.6, "0 to 0.3 eV": 0.52, "0 to 1.5 eV": 0.63}, "shares_at_the_fermi_level_percent": {"Hf 5d": 76, "Co 3d": 13, "Sb 5p": 2, "the rest": 8}, "states_at_the_fermi_level_per_eV_per_atom_of_its_element": {"Hf 5d": 0.62, "Co 3d": 0.65, "Sb 5s": 0.004, "Sb 5p": 0.043}}, "ground_state": {"method": "r²SCAN", "program": "our DFT code", "energy_above_hull_meV_per_atom": 0, "magnetic_order": "none"}, "notes_on_the_results": {"notes": ["Within 1.5 eV of the Fermi level the density of states, per eV and atom and averaged over about 0.1 eV, is highest (1.45) at −0.50 eV. It stays above half of that from −0.93 to −0.28 eV. Within 1.5 eV of the Fermi level it is lowest (0.50) at +0.30 eV."]}, "run_times": {"this_property": ["Our DFT code, r²SCAN single point with density of states (9 atoms, 360 k-points, 1,800-point k-mesh for the density of states): 44 s on 16 vCPUs (AMD EPYC)."]}}